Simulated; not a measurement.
{"series": "Capture at the (-2/-3) level of Zn on a cation's site, in several hosts", "what_changes": "the host", "about": "These values are gathered from the members' own records, and the series may have further members that aren't given here. A pair of members is compared in the methods that have both. The methods disagree on it if two put it in opposite orders, each by more than any stated margin, and it's otherwise too close to tell if one is within that margin. Signs are counted likewise. A percentage is null where the mean size is within the margin. Agreement between methods doesn't show that they're right.", "quantities": [{"quantity": "the level above the valence band, in eV", "methods_and_checks": ["DFT, in supercells of 120 to 224 sites, with the screened hybrid HSE06, r²SCAN with 1/ε∞ of exact exchange (DD-r²SCAN), the middle-range hybrid HISS and plain r²SCAN. Each has its own band edges and its own curves, along the line between the two charges' minima. A small v is a vacancy. HSE06's levels passed their lab check, missing 55 measured ones, mostly in Si, Ge and GaN, by 0.13 eV on average (10% of the gap), while HISS's and r²SCAN's failed it. HSE06's differences within a host missed by 0.14 eV, nearly their own mean size, its only three in oxides were about 0.4 eV too shallow, and no gate oxide or silicon nitride was checked."], "members": [{"member": "Zn_La in hexagonal La₂O₃", "note": "-2 is never the stable charge.", "HSE06": 4.22, "DD-r²SCAN": 4.94, "HISS": 4.99, "r²SCAN": 3.64}, {"member": "Zn_Y in bixbyite Y₂O₃", "note": "It lies on site 2 of Y's 2 kinds (6 O at a mean 2.28 Å in the crystal). -2 is never the stable charge. Its own record has further notes. In Zn_Y(-2), Zn has left its site. In Zn_Y(-3), Zn has left its site.", "HSE06": 5.14, "DD-r²SCAN": 6.0, "HISS": 5.91, "r²SCAN": 4.39}], "agreement": {"margin": 0.03, "all methods": {"on_each_member's_sign": {"agree": 2, "disagree": 0}, "on_each_pair's_order": {"agree": 1, "disagree": 0}}, "DD-r²SCAN against HSE06": {"on_each_member's_sign": {"agree": 2, "disagree": 0}, "on_each_pair's_order": {"agree": 1, "disagree": 0}, "mean_difference": 0.79, "mean_absolute_difference_as_percent_of_the_mean_size": 16.9, "mean_absolute_difference_in_changes_between_members_as_percent_of_their_mean_size": 15.2}, "HISS against HSE06": {"on_each_member's_sign": {"agree": 2, "disagree": 0}, "on_each_pair's_order": {"agree": 1, "disagree": 0}, "mean_difference": 0.77, "mean_absolute_difference_as_percent_of_the_mean_size": 16.5, "mean_absolute_difference_in_changes_between_members_as_percent_of_their_mean_size": 0.0}, "r²SCAN against HSE06": {"on_each_member's_sign": {"agree": 2, "disagree": 0}, "on_each_pair's_order": {"agree": 1, "disagree": 0}, "mean_difference": -0.665, "mean_absolute_difference_as_percent_of_the_mean_size": 14.2, "mean_absolute_difference_in_changes_between_members_as_percent_of_their_mean_size": 18.5}}}, {"quantity": "the mean of the two charges' relaxation energies, in eV", "methods_and_checks": ["DFT, in supercells of 120 to 224 sites, with the screened hybrid HSE06, r²SCAN with 1/ε∞ of exact exchange (DD-r²SCAN), the middle-range hybrid HISS and plain r²SCAN. Each has its own band edges and its own curves, along the line between the two charges' minima. A small v is a vacancy. These missed their lab check: 20 in HSE06, mostly in GaN, were too large by 0.17 eV on average (53% of their mean), as an offset and not a factor, though changes within a host were good to 28%."], "members": [{"member": "Zn_La in hexagonal La₂O₃", "note": "-2 is never the stable charge.", "HSE06": 1.45, "DD-r²SCAN": 1.44, "HISS": 1.55, "r²SCAN": 1.27}, {"member": "Zn_Y in bixbyite Y₂O₃", "note": "It lies on site 2 of Y's 2 kinds (6 O at a mean 2.28 Å in the crystal). -2 is never the stable charge. Its own record has further notes. In Zn_Y(-2), Zn has left its site. In Zn_Y(-3), Zn has left its site.", "HSE06": 1.39, "DD-r²SCAN": 1.46, "HISS": 1.49, "r²SCAN": 1.3}], "agreement": {"margin": 0.03, "all methods": {"on_each_member's_sign": {"agree": 2, "disagree": 0}, "on_each_pair's_order": {"agree": 0, "disagree": 0, "too_close_to_tell": 1}}, "DD-r²SCAN against HSE06": {"on_each_member's_sign": {"agree": 2, "disagree": 0}, "on_each_pair's_order": {"agree": 0, "disagree": 0, "too_close_to_tell": 1}, "mean_difference": 0.03, "mean_absolute_difference_as_percent_of_the_mean_size": 2.8, "mean_absolute_difference_in_changes_between_members_as_percent_of_their_mean_size": 133.3}, "HISS against HSE06": {"on_each_member's_sign": {"agree": 2, "disagree": 0}, "on_each_pair's_order": {"agree": 1, "disagree": 0}, "mean_difference": 0.1, "mean_absolute_difference_as_percent_of_the_mean_size": 7.0, "mean_absolute_difference_in_changes_between_members_as_percent_of_their_mean_size": 0.0}, "r²SCAN against HSE06": {"on_each_member's_sign": {"agree": 2, "disagree": 0}, "on_each_pair's_order": {"agree": 0, "disagree": 0, "too_close_to_tell": 1}, "mean_difference": -0.135, "mean_absolute_difference_as_percent_of_the_mean_size": 9.5, "mean_absolute_difference_in_changes_between_members_as_percent_of_their_mean_size": 150.0}}}, {"quantity": "the classical barrier to capturing an electron, in eV, where the level is in the gap and the curves give one under 2.5", "methods_and_checks": ["DFT, in supercells of 120 to 224 sites, with the screened hybrid HSE06, r²SCAN with 1/ε∞ of exact exchange (DD-r²SCAN), the middle-range hybrid HISS and plain r²SCAN. Each has its own band edges and its own curves, along the line between the two charges' minima. A small v is a vacancy. These missed their lab check: half of 16 in HSE06 were 0.12 to 2.3 eV where the measured activation energy is under 0.09, so a high one doesn't show that the real capture is slow."], "members": [{"member": "Zn_La in hexagonal La₂O₃", "note": "-2 is never the stable charge. r²SCAN's rests on an extended curve.", "HSE06": 0.03, "DD-r²SCAN": 0.01, "HISS": 0.06, "r²SCAN": 0.09}, {"member": "Zn_Y in bixbyite Y₂O₃", "note": "It lies on site 2 of Y's 2 kinds (6 O at a mean 2.28 Å in the crystal). -2 is never the stable charge. Its own record has further notes. In Zn_Y(-2), Zn has left its site. In Zn_Y(-3), Zn has left its site.", "DD-r²SCAN": 0.08}]}]}